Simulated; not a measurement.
{"formula": "KBaB5O9", "space_group": "P2_1/c", "property": "relaxed structure and ground state", "method": {"name": "r²SCAN+rVV10", "program": "dft", "in_general": "The crystal is relaxed with density functional theory in a plane-wave PAW code, using r²SCAN+rVV10, with spin. That is r²SCAN, a meta-GGA functional, with the nonlocal rVV10 term for dispersion forces. DFT starts from a learned potential's guess (PET-MAD or PET-OMat) where that lies near the starting structure, and from the starting structure too where the guess goes far. A few collinear magnetic orders are tried wherever a moment survives, and the relaxation keeps the starting symmetry unless such an order lowers it. All this is at 0 K, for perfectly ordered crystals, without zero-point energy, spin–orbit coupling or a Hubbard U."}, "structure": {"cell": {"a": 6.669, "b": 14.378, "c": 8.363, "beta": 104.54}, "sites": [["K", "4e", 0.0348, 0.0863, 0.3469], ["Ba", "4e", 0.4056, 0.7247, 0.4347], ["B", "4e", 0.0476, 0.1505, 0.8685], ["B", "4e", 0.0863, 0.2456, 0.6273], ["B", "4e", 0.2958, 0.5591, 0.7263], ["B", "4e", 0.333, 0.1148, 0.7334], ["B", "4e", 0.4176, 0.5489, 0.1661], ["O", "4e", 0.0103, 0.1809, 0.0271], ["O", "4e", 0.0139, 0.7292, 0.7511], ["O", "4e", 0.0891, 0.5708, 0.6905], ["O", "4e", 0.2481, 0.1909, 0.6103], ["O", "4e", 0.2619, 0.1269, 0.8809], ["O", "4e", 0.2814, 0.0255, 0.6515], ["O", "4e", 0.3559, 0.6366, 0.1335], ["O", "4e", 0.3706, 0.0289, 0.2739], ["O", "4e", 0.4349, 0.6296, 0.7217]], "relaxed_in": "r²SCAN+rVV10", "starting_structure": "a measured one from the Crystallography Open Database", "before_relaxation": {"space_group": "P2_1/c", "cell": {"a": 6.668, "b": 14.511, "c": 8.419, "beta": 105.09}, "sites": [["K", "4e", 0.0321, 0.0855, 0.3367], ["Ba", "4e", 0.4094, 0.7298, 0.4426], ["B", "4e", 0.044, 0.1542, 0.8642], ["B", "4e", 0.084, 0.2439, 0.6209], ["B", "4e", 0.295, 0.5611, 0.7278], ["B", "4e", 0.335, 0.1143, 0.7321], ["B", "4e", 0.42, 0.5474, 0.1748], ["O", "4e", 0.0111, 0.1848, 0.0195], ["O", "4e", 0.0153, 0.7304, 0.7581], ["O", "4e", 0.0897, 0.5746, 0.6933], ["O", "4e", 0.2464, 0.1877, 0.6057], ["O", "4e", 0.2609, 0.1304, 0.878], ["O", "4e", 0.2828, 0.0259, 0.6571], ["O", "4e", 0.362, 0.6354, 0.1487], ["O", "4e", 0.3672, 0.0254, 0.271], ["O", "4e", 0.4356, 0.6317, 0.7207]]}}, "values": {"volume_Å3_per_atom": 12.13, "density_g_per_cm3": 3.2, "formation_energy_eV_per_atom": -2.77, "cohesive_energy_eV_per_atom": 6.54, "band_gap_eV": 5.6, "least_direct_gap_eV": 5.6, "magnetic_order": "none"}, "measured": ["Measured at an unlisted temperature: a = 6.668 Å, b = 14.511 Å, c = 8.419 Å and β = 105.09° (Mutailipu et al., Inorganic Chemistry, 2016; COD 4348978). The relaxed volume is 1.3% smaller. In the measured cell, the relaxed fractional coordinates put every atom within 0.13 Å of its measured place."], "notes_on_the_results": {"notes": ["Relaxed KBaB₅O₉: space group P2_1/c, 64 atoms in the primitive cell, 12.13 Å³ per atom, 3.20 g/cm³", "Neighbours: K has 8 O at 2.60 to 2.97 Å. Ba has 8 O at 2.67 to 2.94 Å. B1 and B4 have 4 O at 1.44 to 1.51 Å. B2, B3 and B5 have 3 O at 1.33 to 1.41 Å. O1, O2 and O4 have 2 B at 1.36 to 1.51 Å (121 to 131° apart), 1 Ba at 2.72 to 2.94 Å and 1 K at 2.75 to 2.97 Å. O3 and O8 have 2 B at 1.35 to 1.47 Å (123 to 133° apart) and 1 K at 2.60 to 2.68 Å. O5 has 2 B at 1.44 and 1.45 Å (120° apart) and 1 Ba at 2.75 Å. O6 has 2 B at 1.39 and 1.46 Å (124° apart) and 2 K at 2.65 and 2.80 Å. O7 has 1 B at 1.33 Å, 2 Ba at 2.67 and 2.76 Å and 1 K at 2.75 Å. O9 has 2 B at 1.38 and 1.51 Å (123° apart) and 2 Ba at 2.73 and 2.79 Å. The shortest K–B distance is 3.04 Å, Ba–B 3.22 Å, K–K 3.68 Å and K–Ba 3.83 Å.", "Formation energy: −2.770 eV per atom, from bcc K (space group Im-3m), bcc Ba (space group Im-3m), α-rhombohedral B (space group R-3m) and O₂ molecules.", "Magnetism: no moments survive from a start with parallel spins.", "Band gap (r²SCAN+rVV10): 5.60 eV, direct, at Γ. The valence bands are as high at a point near k = (0.22, 0, 0.11), to within 0.01 eV. Here k is in the reciprocal axes of the conventional cell."]}, "run_times": {"this_calculation": ["The learned potential PET-MAD, first guess at the structure, which DFT may not use (64 atoms): 30 s on 4 vCPUs (AMD EPYC).", "r²SCAN+rVV10 single point, 2 runs (64 atoms): 51 s (12 k-points, spin-polarised) and 66 s (60 k-points) on 16 vCPUs (Intel Xeon).", "r²SCAN+rVV10 relaxation (64 atoms, 12 k-points, 8 steps): 61 s on 16 vCPUs (Intel Xeon).", "r²SCAN+rVV10 single point with band energies, 2 runs (64 atoms, 12 k-points): 17 s (bands at 15 k-points) and 47 s (bands at 47 k-points) on 16 vCPUs.", "Together these used 67 vCPU-minutes."]}}